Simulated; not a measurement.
{"formula": "Cs2LiAuCl6", "space_group": "I4/mmm", "property": "orbital make-up of the electronic states", "method": {"name": "r²SCAN+rVV10, with Löwdin's projections of the states", "program": "our DFT code", "known_error": "In our tests on 61 crystals, our DFT code and VASP agreed within 0.05 eV on a centre and 1 point on a share nine times in ten, but another choice of orbitals often changes a share by 10 to 60% of itself, and typically moves a centre by 0.1 eV, or by 0.3 for an early metal's d and 0.7 for a metal's p."}, "notes": ["Our DFT code projects the states on free atoms' orbitals, made orthogonal by Löwdin's method, and our own script averages over energy, so counts and shares are approximate.", "A shell's centre is the mean energy of the middle 80% of its filled states, over all its element's atoms, and its marks are the means around their 10% and 90% points. Its count includes its share of the bonds, so a formally empty shell has one too.", "Energies are from the valence-band top, and states are counted down to −12 eV, or −17 for Cs 5p and Cl 3p. A shell may have gaps between its marks, so its centre is a mean and needn't be a level. Weight in a distant band can pull a mark far out, and the centre too.", "The shares of the highest filled and the lowest empty state are means over any states that are degenerate with them. Those within 0.3 eV can differ, since a flatter band nearby can outweigh that state.", "The rest of the states lies in shells that aren't named, such as most elements' outer s, or in no orbital, as between the atoms. Most metals' empty p shells aren't projected on, so their neighbours' counts and shares take in part of that weight.", "The empty d shell of Cs isn't projected on, so the other atoms' shares take in part of that weight.", "These states are calculated without spin–orbit coupling, which would split Au 5d and Cs 5p.", "The remaining notes are on the crystal's structure and ground state.", "In our tests on compounds of Rh, Ir, Pd, Pt or Au with oxygen or a halogen, the gap in r²SCAN+rVV10 was typically 30 to 50% narrower than HSE06's, which may itself be too wide."], "values": {"filled_shells": {"Cs 5p": {"electrons_per_atom": 6.0, "centre_eV": -6.0, "lower_mark_eV": -6.1, "upper_mark_eV": -5.6}, "Au 5d": {"electrons_per_atom": 9.0, "centre_eV": -3.72, "lower_mark_eV": -5.7, "upper_mark_eV": -0.9}, "Cl 3p": {"electrons_per_atom": 5.6, "centre_eV": -1.46, "lower_mark_eV": -4.2, "upper_mark_eV": -0.3}}, "shares_within_0.3_eV_of_the_valence_band_top_percent": {"Cl 3p": 91, "Au 5d": 7, "the rest": 3}, "shares_within_0.3_eV_of_the_conduction_band_bottom_percent": {"Cl 3p": 63, "Au 5d": 31, "the rest": 6}, "shares_of_the_highest_filled_state_percent": {"Cl 3p": 78, "Au 5d": 15, "the rest": 7}, "shares_of_the_lowest_empty_state_percent": {"Cl 3p": 60, "Au 5d": 31, "the rest": 9}}, "structure": {"cell": {"a": 7.166, "c": 10.841}, "sites": [["Cs", "4d", 0, 0.5, 0.25], ["Li", "2a", 0, 0, 0], ["Au", "2b", 0, 0, 0.5], ["Cl", "4e", 0, 0, 0.2078], ["Cl", "8h", 0.2723, 0.2723, 0]], "relaxed_in": "r²SCAN+rVV10", "starting_structure": "a calculated one from the Open Quantum Materials Database"}, "ground_state": {"method": "r²SCAN+rVV10", "program": "our DFT code", "energy_above_hull_meV_per_atom": 14, "magnetic_order": "none"}, "notes_on_the_results": {"notes": ["The highest energy at which Cs 5p holds most of the states is −5.83 eV, with no empty range between that and the next filled states."]}, "run_times": {"this_property": ["Our DFT code, r²SCAN+rVV10 single point with density of states (10 atoms, 5×5×5 k-mesh, 10×10×10 k-mesh for the density of states): 18 s on 16 vCPUs (Intel Xeon)."]}}